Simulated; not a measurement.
{"formula": "Gd2Sn2O7", "space_group": "Fd-3m", "property": "electronic permittivity and Born charges", "method": {"name": "HSE06 perturbation theory, with the ions held, on the structure from r²SCAN, in its magnetic order and averaged over that order's domains", "program": "dft", "known_error": "In our tests of HSE06 on 15 magnetic insulators, beside four in which it gave no value or didn't finish, the electronic permittivity was typically 6% from the measured one, and no crystal's mean error was much over 10%, except in two compounds of Eu, whose values were 20 and 51% too high."}, "notes": ["The structure's stability wasn't tested in HSE06.", "The values leave out spin–orbit coupling.", "The remaining notes are on the crystal's structure and ground state.", "The gap in r²SCAN is typically 20 to 30% too narrow, by our tests.", "r²SCAN can choose the wrong magnetic order, or give one to a crystal that really has none."], "caution": "Some of these results are doubtful; see the notes after them.", "structure": {"origin_choice": 2, "cell": {"a": 10.478}, "sites": [["Gd", "16c", 0, 0, 0], ["Sn", "16d", 0.5, 0.5, 0.5], ["O", "8a", 0.125, 0.125, 0.125], ["O", "48f", 0.4144, 0.125, 0.125]], "relaxed_in": "r²SCAN", "starting_structure": "a calculated one from the Materials Project"}, "values": {"electronic_permittivity": null, "refractive_index": null, "principal_refractive_indices": null, "birefringence": null, "reflectance_below_the_gap": null, "electronic_polarisability_Å3_per_formula_unit": null, "electronic_permittivity_tensor": null, "born_charges_e": null}, "ground_state": {"method": "r²SCAN", "program": "dft", "energy_above_hull_meV_per_atom": 0, "magnetic_order": "antiferromagnetic"}, "notes_on_the_results": {"notes": ["The numbers that follow are only as calculated, and are too unsure to count as results. The response to a field didn't converge with the k-points of our usual mesh, and a run on a finer one gave no result.", "Electronic permittivity ε∞, with the ions held: 3.89. Well below the gap and above the vibrations, the mean gives a refractive index of 1.971.", "Born charges in e, as means over directions: Gd +3.97, Sn +4.19 (principal values +3.75, +4.41 and +4.41), O1 −2.68, O2 −2.27 (principal values −2.63, −2.19 and −2.00)."]}, "run_times": {"this_property": ["HSE06 single point (22 atoms, 2×2×2 k-mesh, spin-polarised): 49 s on 16 vCPUs (AMD EPYC).", "HSE06 DFPT permittivity and Born charges with their ground state (22 atoms, 2×2×2 k-mesh, spin-polarised): 8.7 min on 16 vCPUs (AMD EPYC).", "HSE06 DFPT permittivity and Born charges with their ground state, unfinished (22 atoms, 4×4×4 k-mesh, spin-polarised): 8.4 h on 16 vCPUs (Intel Xeon).", "Together these used 138 vCPU-hours."]}}